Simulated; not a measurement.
{"formula": "Zr6PtIn2", "space_group": "P-62m", "property": "magnetic moments under pressure", "method": {"name": "r²SCAN, from cells of slightly less and more volume with the shape and atoms relaxed, at 0 K", "program": "dft", "known_error": "In our tests of r²SCAN on three strongly magnetic metals, the net moment's fall with pressure was within 12% of the measured one in two of them, but three times too small in YFe₂, and in 29 crystals whose d ln m/d ln V was 1 or more, another meta-GGA found no magnetic order in half, and typically differed by a factor of two in the rest."}, "notes": ["The values leave out spin–orbit coupling."], "caution": "The crystal's structure or ground state is in some doubt; see the notes after the results.", "values": {"log_moment_slope_with_log_volume": 8.28, "hydrostatic_bulk_modulus_GPa": 106}, "structure": {"cell": {"a": 8.169, "c": 3.474}, "sites": [["Zr", "3f", 0.3957, 0, 0], ["Zr", "3g", 0.7438, 0, 0.5], ["Pt", "1a", 0, 0, 0], ["In", "2d", "1/3", "2/3", 0.5]], "relaxed_in": "r²SCAN", "starting_structure": "a calculated one from the Alexandria database"}, "ground_state": {"method": "r²SCAN", "program": "dft", "energy_above_hull_meV_per_atom": 15, "magnetic_order": "antiferromagnetic", "kind_of_order_is_decided_in_this_method": false}, "notes_on_the_results": {"notes": ["With 2% less and more volume (steps of 0.02 in ln V), and the shape and atoms relaxed, in the same magnetic order, the pressure changes by +2.20 and −2.05 GPa, which is a bulk modulus of 106 GPa. Each 1% of volume changes a by 0.30% and c by 0.39%.", "The integral of the spin density's size, which is 0.25 μB per atom, changes by −18.25% when squeezed and by +14.86% when stretched, so d ln m/d ln V is 8.28.", "The remaining notes are on the crystal's structure and ground state.", "The magnetic order is undecided, since the lowest states are too close to rank with confidence. DFT often gives a metal weak moments that the real one lacks, so this one's may not be real."]}, "run_times": {"this_property": ["r²SCAN relaxation in a fixed cell, 6 runs (18 atoms, 216 k-points, spin-polarised): from 2.5 min (1 step) to 7.1 min (3 steps) on 16 vCPUs, summing to 25 min."]}}